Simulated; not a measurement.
{"formula": "BaRhN", "space_group": "P4_2/mmc", "property": "electric field gradients and quadrupole couplings", "method": {"name": "r²SCAN", "program": "dft", "known_error": "In our tests on 74 crystals, 83 quadrupole couplings of various elements lay typically 10% from the measured ones, and within 25% four times in five, though small ones can be far off."}, "notes": ["The gradients are for atoms at rest. Vzz is the tensor's principal value of largest size. A coupling is the size of eQVzz/h, for the isotope's tabulated quadrupole moment Q (Stone, IAEA, INDC(NDS)-0833, 2021)."], "caution": "Some of these results are doubtful; see the notes after them.", "structure": {"cell": {"a": 3.797, "c": 8.576}, "sites": [["Ba", "2e", 0, 0, 0.25], ["Rh", "2b", 0.5, 0.5, 0], ["N", "2c", 0, 0.5, 0]], "relaxed_in": "r²SCAN", "starting_structure": "a calculated one from the Open Quantum Materials Database"}, "values": {"sites": {"Ba": {"Vzz_1e21_V_per_m2": -15.5, "asymmetry": 0.0, "isotope": "137Ba", "quadrupole_coupling_size_MHz": 88.3, "highest_NQR_line_MHz": 44.1}, "Rh": {"Vzz_1e21_V_per_m2": -14.7, "asymmetry": 0.24}, "N": {"Vzz_1e21_V_per_m2": -4.82, "asymmetry": 0.0, "Vzz_axis": "at right angles to c (towards a neighbouring Rh)", "isotope": "14N", "quadrupole_coupling_size_MHz": 2.38, "highest_NQR_line_MHz": 1.79}}}, "ground_state": {"method": "r²SCAN", "program": "dft", "energy_above_hull_meV_per_atom": 32, "magnetic_order": "none"}, "notes_on_the_results": {"notes": ["Among the atoms of N, Vzz lies along 2 different directions.", "By Löwdin's projections, N's p orbital along the axis of Vzz holds 1.47 electrons, and the two across it 1.29 each on average. These counts move charge from anions to cations, so they compare only between sites with like neighbours, and to about 0.03 electron. In our tests an imbalance of under 0.2 electron followed the gradient poorly.", "At Ba and Rh, a coarser mesh of k-points may change the gradient by up to a quarter, or by 0.04 × 10²¹ V/m² where it is small.", "The remaining notes are on the crystal's structure and ground state.", "The crystal lies 32 meV per atom above another structure of this formula, one from our own calculations in space group P4/mmm."]}, "run_times": {"this_property": ["r²SCAN single point with electric field gradients (6 atoms, 3,150 k-points): 10 s on 16 vCPUs (AMD EPYC).", "r²SCAN single point with electric field gradients (6 atoms, 1,440 k-points): 16 s on 4 vCPUs (AMD EPYC).", "r²SCAN single point (6 atoms, 648 k-points): 10 s on 4 vCPUs (AMD EPYC).", "Together these used 4.4 vCPU-minutes."]}}